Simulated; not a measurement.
{"formula": "C4H8O8V", "space_group": "Aea2", "property": "refractive index and optical absorption", "method": {"name": "r²SCAN+U+rVV10 by independent particles, moved to HSE06's gap, without excitons, local fields, phonons or spin–orbit coupling", "program": "dft", "known_error": "We have no test on magnets, and in our tests on 54 other crystals with direct gaps over 1.2 eV, it missed the refractive index measured below the gap by 3% on average."}, "notes": ["In a magnet one shift for all transitions is crude, and those within an ion's own shell, which colour many such crystals, are missing.", "The onsets share the error of HSE06's gap. In our tests on seven magnetic oxides of Ti or V, HSE06's gap was 0.9 to 2.2 eV wider than the measured one.", "The remaining notes are on the crystal's structure and ground state.", "r²SCAN+U+rVV10 can choose the wrong magnetic order, or give one to a crystal that really has none.", "A U can give moments to a compound with one d electron that really has none, as it does the metal SrVO₃, and VO₂, whose ions really pair."], "caution": "The crystal's structure or ground state is in some doubt; see the notes after the results.", "structure": {"cell": {"a": 8.628, "b": 10.851, "c": 8.475}, "sites": [["V", "4a", 0, 0, -0.0052], ["H", "8b", 0.0142, 0.1523, 0.4019], ["H", "8b", 0.1588, 0.4368, 0.9187], ["H", "8b", 0.2254, 0.15, 0.1075], ["H", "8b", 0.2081, 0.1592, 0.9199], ["C", "8b", 0.0716, 0.4022, 0.8367], ["C", "8b", 0.1457, 0.3233, 0.7109], ["O", "4a", 0, 0, 0.2528], ["O", "4a", 0, 0, 0.8073], ["O", "8b", 0.1231, 0.3526, 0.5673], ["O", "8b", 0.1985, 0.1017, 0.0105], ["O", "8b", 0.2253, 0.2328, 0.7522]], "relaxed_in": "r²SCAN+U+rVV10 (U = 1 eV on V)", "starting_structure": "a measured one from the Crystallography Open Database"}, "values": {"refractive_index_at_long_wavelengths": 1.61, "electronic_permittivity": 2.61, "refractive_index_at_589_nm": 1.63, "refractive_index_at_589_nm_by_polarisation": {"along a": 1.53, "along b": 1.6, "along c": 1.76}, "birefringence_at_long_wavelengths": 0.223, "birefringence_at_589_nm": 0.236, "abbe_number": 49, "onset_of_direct_absorption_at_1_per_μm_eV": 4.47, "onset_above_band_gap_eV": 0.04, "onset_of_direct_absorption_at_10_per_μm_eV": 6.08, "direct_absorption_at_589_nm_per_μm": 0, "efficiency_of_an_ideal_solar_cell_0.5_μm_thick_by_direct_absorption_percent": 0.0}, "ground_state": {"method": "r²SCAN+U+rVV10", "program": "dft", "energy_above_hull_meV_per_atom": 124, "magnetic_order": "ferromagnetic", "kind_of_order_is_decided_in_this_method": false}, "notes_on_the_results": {"notes": ["Every transition is moved up by 1.69 eV, which makes the least direct gap 4.46 eV, as in HSE06. The band gap in HSE06 is 4.43 eV, and without phonons nothing is absorbed between the two.", "The transition across r²SCAN+U+rVV10's least direct gap, at Γ, is forbidden or nearly so: its Kane energy 2|p|²/m is under 0.01 eV. The first transition at that point whose mean Kane energy is 1 eV or more lies 2.61 eV higher.", "The polarisations' onsets lie close together: their spread, from where one reaches 1 per μm to where all do, is 0.04 eV.", "Up to 11 eV, the mean ε₂, smoothed by 0.1 eV, has 6 peaks, of which the lowest in energy and the most prominent are 0.97 at 6.2 eV, 2.4 at 7.8 eV, 2.8 at 8.3 eV and 1.9 at 10.2 eV.", "The remaining notes are on the crystal's structure and ground state.", "The magnetic order is undecided, since the lowest states are too close to rank with confidence."]}, "run_times": {"this_property": ["HSE06 single point with band energies (42 atoms, 3×3×3 k-mesh, bands at 6 k-points, spin-polarised): 1.8 min on 16 vCPUs (Intel Xeon).", "r²SCAN+U+rVV10 single point with independent-particle optics (42 atoms, 128 k-points, 64-point k-mesh for the optics, 195 bands, k·p interpolation between the k-points, spin-polarised): 68 s on 16 vCPUs (AMD EPYC).", "r²SCAN+U+rVV10 single point with independent-particle optics (42 atoms, 128 k-points, 1 k-point for the optics, 69 empty bands, spin-polarised): 49 s on 16 vCPUs (AMD EPYC).", "Together these used 59 vCPU-minutes."]}}